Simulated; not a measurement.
{"formula": "Nb2NiP", "space_group": "P2_1/m", "property": "surface energy and work function", "of": {"face": "(0 0 1)", "termination": "Nb, with P at 0.93 Å beneath it as cut"}, "method": {"name": "r²SCAN on a slab", "program": "dft", "known_error": "In our r²SCAN tests, work functions were 0.2 eV too low on average and up to 0.7 (37 faces of 16 crystals), and five elements' mean surface energies within 21% of measurement; compounds' are untested."}, "notes": ["The slab has no spin, so any moment that Ni would take up at the face is left out.", "The surface stress is rough: in our test on one face of a metal, it went from 0.8 to 1.9 N/m with the mesh and the thickness.", "The cut breaks 34.2 Nb–Nb (3.04 to 3.48 Å), 22.8 Nb–P (2.60 Å) and 11.4 Nb–Ni (2.73 Å) bonds per nm², for the two new faces together.", "The slab is bare and stoichiometric. A learned potential (PET-OMat) chose its cut and starting positions, from which r²SCAN relaxed it. A reconstruction may have been missed, and no other thickness was tried."], "values": {"surface_energy_J_per_m2": 2.73, "work_function_eV": 3.05, "tensile_surface_stress_averaged_over_directions_N_per_m": -1.7, "outer_atoms_move_out_from_slab_middle_A": {"Nb": -0.38}}, "structure": {"cell": {"a": 5.009, "b": 3.507, "c": 7.008, "beta": 110.08}, "sites": [["Nb", "2e", 0.1914, 0.25, 0.4255], ["Nb", "2e", 0.1985, 0.25, 0.9241], ["Ni", "2e", 0.6401, 0.25, 0.7829], ["P", "2e", 0.6396, 0.25, 0.2841]], "relaxed_in": "r²SCAN", "starting_structure": "a calculated one from the Alexandria database", "slab": {"atoms": 16, "thickness_A": 13.2, "surface_cell": {"a": 3.51, "b": 5.01, "gamma": 90.0}}}, "ground_state": {"method": "r²SCAN", "program": "dft", "energy_above_hull_meV_per_atom": 0, "magnetic_order": "none"}, "run_times": {"this_property": ["The learned potential PET-OMat, first guess at the structure, which DFT may not use (8 atoms): 16 s on 4 vCPUs (AMD EPYC).", "The learned potential PET-OMat, screening and relaxations of candidate slabs, 4 runs (at most 112 atoms): from 34 s (1 face) to 3.8 min (16 faces) on 16 vCPUs, summing to 5.7 min.", "r²SCAN relaxation in a fixed cell, 4 runs (cell with vacuum): from 19 s (16 atoms, 88 k-points, 5 steps) to 39 s (24 atoms, 66 k-points, 6 steps) on 16 vCPUs (AMD EPYC), summing to 1.9 min.", "r²SCAN single point, 5 runs: from 14 s (8 atoms, 1,792 k-points) to 32 s (24 atoms, 128 k-points, cell with vacuum) on 16 vCPUs (AMD EPYC), summing to 1.9 min.", "r²SCAN single point, 2 runs (8 atoms): 40 s (1,760 k-points) and 76 s (1,792 k-points) on 4 vCPUs (Intel Xeon).", "Together these used 2.7 vCPU-hours.", "These runs were for 4 cuts of its faces together."]}}